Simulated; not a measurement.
{"series": "on several surfaces: first Al(iBu)₃ binds at X–H and loses iBu as isobutane; and in this step the grafted group loses iBu as isobutane to another X–H", "what_changes": "the surface", "about": "These values are gathered from the members' own records, and the series may have further members that aren't given here. A pair of members is compared in the methods that have both. The methods disagree on it if two put it in opposite orders, each by more than any stated margin, and it's otherwise too close to tell if one is within that margin. Signs are counted likewise. A percentage is null where the mean size is within the margin. Agreement between methods doesn't show that they're right.", "quantities": [{"quantity": "the barrier from the lowest earlier minimum on the surface to the saddle, in eV", "methods_and_checks": [{"for": ["amorphous SiO₂ with 4.1 OH per nm²"], "about": "Plane-wave PAW DFT on slabs in VASP 6.6.1, with no zero-point terms. A learned potential proposed the structures, r²SCAN+rVV10 converged them, and any other method is a single point on those. This sort of step missed our check against measurements. Against 4 measured apparent activation energies, of silanes with silica's OH and of water with Al–CH₃, with zero-point terms added, r²SCAN+rVV10 was off by 0.27 eV on average (31% of their mean size), and too low in 2. On the same structures the error was 0.26 eV (30%) in HSE06-D3(BJ), 0.28 eV (33%) in rev-vdW-DF2, 0.48 eV (56%) in RPBE. Of 5 differences over 0.3 eV between those cases, r²SCAN+rVV10 had the right sign in 3, and was off by 0.45 eV (55%) on average. One reference was measured in supercritical CO₂, and one is our slope through two measured rates. No barrier of a metal precursor, or on a nitride, was checked. As a rough test of energies, one molecule's ligand exchanges in r²SCAN+rVV10 released this share of a whole cycle's measured heat, which includes the film's condensation: 72% for Al₂O₃. These checks, and any counts of repeated searches, are from calculations in our DFT code, another code. On our DFT code's structures for 81 cases, VASP's barriers and energies differed from that code's by a mean 0.016 eV in r²SCAN+rVV10 (1.4% of their mean size), by 0.009 eV or less in HSE06-D3(BJ) and RPBE (under 1%), and by 0.031 eV in rev-vdW-DF2 (3%). In the 38 quickest of 64 cases that were repeated whole, r²SCAN+rVV10's values differed by a median 0.013 eV (1%). But three of those searches ended with another path or site, and had values up to fourfold, or 1.5 eV, apart. RPBE has no dispersion term, so can put a state that dispersion binds, as it does a large adsorbed molecule, far too high. The methods' agreement is therefore also counted without it. A value “on a cluster” is a hybrid's on the slab, corrected to the named method on a cluster that is cut from it, and so isn't independent of that hybrid's."}, {"for": ["hydroxylated α-Al₂O₃(0001), with 15.3 bridging OH per nm²"], "about": "Plane-wave PAW DFT on slabs in VASP 6.6.1, with no zero-point terms. A learned potential proposed the structures, r²SCAN+rVV10 converged them, and any other method is a single point on those. This sort of step missed our check against measurements. Against 4 measured apparent activation energies, of silanes with silica's OH and of water with Al–CH₃, with zero-point terms added, r²SCAN+rVV10 was off by 0.27 eV on average (31% of their mean size), and too low in 2. On the same structures the error was 0.26 eV (30%) in HSE06-D3(BJ), 0.28 eV (33%) in rev-vdW-DF2, 0.48 eV (56%) in RPBE. Of 5 differences over 0.3 eV between those cases, r²SCAN+rVV10 had the right sign in 3, and was off by 0.45 eV (55%) on average. One reference was measured in supercritical CO₂, and one is our slope through two measured rates. No barrier of a metal precursor, or on a nitride, was checked. As a rough test of energies, one molecule's ligand exchanges in r²SCAN+rVV10 released this share of a whole cycle's measured heat, which includes the film's condensation: 72% for Al₂O₃. These checks, and any counts of repeated searches, are from calculations in our DFT code, another code. On our DFT code's structures for 81 cases, VASP's barriers and energies differed from that code's by a mean 0.016 eV in r²SCAN+rVV10 (1.4% of their mean size), by 0.009 eV or less in HSE06-D3(BJ) and RPBE (under 1%), and by 0.031 eV in rev-vdW-DF2 (3%). In the 38 quickest of 64 cases that were repeated whole, r²SCAN+rVV10's values differed by a median 0.013 eV (1%). But three of those searches ended with another path or site, and had values up to fourfold, or 1.5 eV, apart. RPBE has no dispersion term, so can put a state that dispersion binds, as it does a large adsorbed molecule, far too high. The methods' agreement is therefore also counted without it."}], "members": [{"member": "amorphous SiO₂ with 4.1 OH per nm²", "note": "Its own record lists a doubt. Its first exchange was kept to paired silanols, and so may be at another site than that exchange's own record has. Its path starts with a bond already parted, so its barrier may be only a later part's. It lies at whichever site of one amorphous patch its own search chose, so a difference from another member can be that of their sites.", "r²SCAN+rVV10": 0.46, "CCSD(T) on a cluster": 0.63, "HSE06-D3(BJ)": 0.56, "rev-vdW-DF2": 0.47, "RPBE": 0.76, "ωB97M-V on a cluster": 0.61}, {"member": "hydroxylated α-Al₂O₃(0001), with 15.3 bridging OH per nm²", "r²SCAN+rVV10": 0.79, "HSE06-D3(BJ)": 0.86, "rev-vdW-DF2": 0.73, "RPBE": 0.74}], "agreement": {"margin": 0.03, "all methods but CCSD(T) on a cluster and RPBE and ωB97M-V on a cluster": {"on_each_member's_sign": {"agree": 2, "disagree": 0}, "on_each_pair's_order": {"agree": 1, "disagree": 0}}, "all methods": {"on_each_member's_sign": {"agree": 2, "disagree": 0}, "on_each_pair's_order": {"agree": 0, "disagree": 0, "too_close_to_tell": 1}}, "HSE06-D3(BJ) against r²SCAN+rVV10": {"on_each_member's_sign": {"agree": 2, "disagree": 0}, "on_each_pair's_order": {"agree": 1, "disagree": 0}, "mean_difference": 0.085, "mean_absolute_difference_as_percent_of_the_mean_size": 13.6, "mean_absolute_difference_in_changes_between_members_as_percent_of_their_mean_size": 9.1}, "rev-vdW-DF2 against r²SCAN+rVV10": {"on_each_member's_sign": {"agree": 2, "disagree": 0}, "on_each_pair's_order": {"agree": 1, "disagree": 0}, "mean_difference": -0.025, "mean_absolute_difference_as_percent_of_the_mean_size": 5.6, "mean_absolute_difference_in_changes_between_members_as_percent_of_their_mean_size": 21.2}, "RPBE against r²SCAN+rVV10": {"on_each_member's_sign": {"agree": 2, "disagree": 0}, "on_each_pair's_order": {"agree": 0, "disagree": 0, "too_close_to_tell": 1}, "mean_difference": 0.125, "mean_absolute_difference_as_percent_of_the_mean_size": 28.0, "mean_absolute_difference_in_changes_between_members_as_percent_of_their_mean_size": 106.1}}}, {"quantity": "the largest rise on the whole way from the reactants to the products, any desorption included, in eV", "methods_and_checks": [{"for": ["amorphous SiO₂ with 4.1 OH per nm²"], "about": "Plane-wave PAW DFT on slabs in VASP 6.6.1, with no zero-point terms. A learned potential proposed the structures, r²SCAN+rVV10 converged them, and any other method is a single point on those. This sort of step missed our check against measurements. Against 4 measured apparent activation energies, of silanes with silica's OH and of water with Al–CH₃, with zero-point terms added, r²SCAN+rVV10 was off by 0.27 eV on average (31% of their mean size), and too low in 2. On the same structures the error was 0.26 eV (30%) in HSE06-D3(BJ), 0.28 eV (33%) in rev-vdW-DF2, 0.48 eV (56%) in RPBE. Of 5 differences over 0.3 eV between those cases, r²SCAN+rVV10 had the right sign in 3, and was off by 0.45 eV (55%) on average. One reference was measured in supercritical CO₂, and one is our slope through two measured rates. No barrier of a metal precursor, or on a nitride, was checked. As a rough test of energies, one molecule's ligand exchanges in r²SCAN+rVV10 released this share of a whole cycle's measured heat, which includes the film's condensation: 72% for Al₂O₃. These checks, and any counts of repeated searches, are from calculations in our DFT code, another code. On our DFT code's structures for 81 cases, VASP's barriers and energies differed from that code's by a mean 0.016 eV in r²SCAN+rVV10 (1.4% of their mean size), by 0.009 eV or less in HSE06-D3(BJ) and RPBE (under 1%), and by 0.031 eV in rev-vdW-DF2 (3%). In the 38 quickest of 64 cases that were repeated whole, r²SCAN+rVV10's values differed by a median 0.013 eV (1%). But three of those searches ended with another path or site, and had values up to fourfold, or 1.5 eV, apart. RPBE has no dispersion term, so can put a state that dispersion binds, as it does a large adsorbed molecule, far too high. The methods' agreement is therefore also counted without it. A value “on a cluster” is a hybrid's on the slab, corrected to the named method on a cluster that is cut from it, and so isn't independent of that hybrid's."}, {"for": ["hydroxylated α-Al₂O₃(0001), with 15.3 bridging OH per nm²"], "about": "Plane-wave PAW DFT on slabs in VASP 6.6.1, with no zero-point terms. A learned potential proposed the structures, r²SCAN+rVV10 converged them, and any other method is a single point on those. This sort of step missed our check against measurements. Against 4 measured apparent activation energies, of silanes with silica's OH and of water with Al–CH₃, with zero-point terms added, r²SCAN+rVV10 was off by 0.27 eV on average (31% of their mean size), and too low in 2. On the same structures the error was 0.26 eV (30%) in HSE06-D3(BJ), 0.28 eV (33%) in rev-vdW-DF2, 0.48 eV (56%) in RPBE. Of 5 differences over 0.3 eV between those cases, r²SCAN+rVV10 had the right sign in 3, and was off by 0.45 eV (55%) on average. One reference was measured in supercritical CO₂, and one is our slope through two measured rates. No barrier of a metal precursor, or on a nitride, was checked. As a rough test of energies, one molecule's ligand exchanges in r²SCAN+rVV10 released this share of a whole cycle's measured heat, which includes the film's condensation: 72% for Al₂O₃. These checks, and any counts of repeated searches, are from calculations in our DFT code, another code. On our DFT code's structures for 81 cases, VASP's barriers and energies differed from that code's by a mean 0.016 eV in r²SCAN+rVV10 (1.4% of their mean size), by 0.009 eV or less in HSE06-D3(BJ) and RPBE (under 1%), and by 0.031 eV in rev-vdW-DF2 (3%). In the 38 quickest of 64 cases that were repeated whole, r²SCAN+rVV10's values differed by a median 0.013 eV (1%). But three of those searches ended with another path or site, and had values up to fourfold, or 1.5 eV, apart. RPBE has no dispersion term, so can put a state that dispersion binds, as it does a large adsorbed molecule, far too high. The methods' agreement is therefore also counted without it."}], "members": [{"member": "amorphous SiO₂ with 4.1 OH per nm²", "note": "Its own record lists a doubt. Its first exchange was kept to paired silanols, and so may be at another site than that exchange's own record has. Its path starts with a bond already parted, so its barrier may be only a later part's. It lies at whichever site of one amorphous patch its own search chose, so a difference from another member can be that of their sites.", "r²SCAN+rVV10": 0.66, "CCSD(T) on a cluster": 0.64, "HSE06-D3(BJ)": 0.69, "rev-vdW-DF2": 0.58, "RPBE": 0.76, "ωB97M-V on a cluster": 0.68}, {"member": "hydroxylated α-Al₂O₃(0001), with 15.3 bridging OH per nm²", "r²SCAN+rVV10": 0.79, "HSE06-D3(BJ)": 0.86, "rev-vdW-DF2": 0.73, "RPBE": 0.74}], "agreement": {"margin": 0.03, "all methods but CCSD(T) on a cluster and RPBE and ωB97M-V on a cluster": {"on_each_member's_sign": {"agree": 2, "disagree": 0}, "on_each_pair's_order": {"agree": 1, "disagree": 0}}, "all methods": {"on_each_member's_sign": {"agree": 2, "disagree": 0}, "on_each_pair's_order": {"agree": 0, "disagree": 0, "too_close_to_tell": 1}}, "HSE06-D3(BJ) against r²SCAN+rVV10": {"on_each_member's_sign": {"agree": 2, "disagree": 0}, "on_each_pair's_order": {"agree": 1, "disagree": 0}, "mean_difference": 0.05, "mean_absolute_difference_as_percent_of_the_mean_size": 6.9, "mean_absolute_difference_in_changes_between_members_as_percent_of_their_mean_size": 30.8}, "rev-vdW-DF2 against r²SCAN+rVV10": {"on_each_member's_sign": {"agree": 2, "disagree": 0}, "on_each_pair's_order": {"agree": 1, "disagree": 0}, "mean_difference": -0.07, "mean_absolute_difference_as_percent_of_the_mean_size": 9.7, "mean_absolute_difference_in_changes_between_members_as_percent_of_their_mean_size": 15.4}, "RPBE against r²SCAN+rVV10": {"on_each_member's_sign": {"agree": 2, "disagree": 0}, "on_each_pair's_order": {"agree": 0, "disagree": 0, "too_close_to_tell": 1}, "mean_difference": 0.025, "mean_absolute_difference_as_percent_of_the_mean_size": 10.3, "mean_absolute_difference_in_changes_between_members_as_percent_of_their_mean_size": 115.4}}}, {"quantity": "the reaction energy, in eV", "methods_and_checks": [{"for": ["amorphous SiO₂ with 4.1 OH per nm²"], "about": "Plane-wave PAW DFT on slabs in VASP 6.6.1, with no zero-point terms. A learned potential proposed the structures, r²SCAN+rVV10 converged them, and any other method is a single point on those. This sort of step missed our check against measurements. Against 4 measured apparent activation energies, of silanes with silica's OH and of water with Al–CH₃, with zero-point terms added, r²SCAN+rVV10 was off by 0.27 eV on average (31% of their mean size), and too low in 2. On the same structures the error was 0.26 eV (30%) in HSE06-D3(BJ), 0.28 eV (33%) in rev-vdW-DF2, 0.48 eV (56%) in RPBE. Of 5 differences over 0.3 eV between those cases, r²SCAN+rVV10 had the right sign in 3, and was off by 0.45 eV (55%) on average. One reference was measured in supercritical CO₂, and one is our slope through two measured rates. No barrier of a metal precursor, or on a nitride, was checked. As a rough test of energies, one molecule's ligand exchanges in r²SCAN+rVV10 released this share of a whole cycle's measured heat, which includes the film's condensation: 72% for Al₂O₃. These checks, and any counts of repeated searches, are from calculations in our DFT code, another code. On our DFT code's structures for 81 cases, VASP's barriers and energies differed from that code's by a mean 0.016 eV in r²SCAN+rVV10 (1.4% of their mean size), by 0.009 eV or less in HSE06-D3(BJ) and RPBE (under 1%), and by 0.031 eV in rev-vdW-DF2 (3%). In the 38 quickest of 64 cases that were repeated whole, r²SCAN+rVV10's values differed by a median 0.013 eV (1%). But three of those searches ended with another path or site, and had values up to fourfold, or 1.5 eV, apart. RPBE has no dispersion term, so can put a state that dispersion binds, as it does a large adsorbed molecule, far too high. The methods' agreement is therefore also counted without it. A value “on a cluster” is a hybrid's on the slab, corrected to the named method on a cluster that is cut from it, and so isn't independent of that hybrid's."}, {"for": ["hydroxylated α-Al₂O₃(0001), with 15.3 bridging OH per nm²"], "about": "Plane-wave PAW DFT on slabs in VASP 6.6.1, with no zero-point terms. A learned potential proposed the structures, r²SCAN+rVV10 converged them, and any other method is a single point on those. This sort of step missed our check against measurements. Against 4 measured apparent activation energies, of silanes with silica's OH and of water with Al–CH₃, with zero-point terms added, r²SCAN+rVV10 was off by 0.27 eV on average (31% of their mean size), and too low in 2. On the same structures the error was 0.26 eV (30%) in HSE06-D3(BJ), 0.28 eV (33%) in rev-vdW-DF2, 0.48 eV (56%) in RPBE. Of 5 differences over 0.3 eV between those cases, r²SCAN+rVV10 had the right sign in 3, and was off by 0.45 eV (55%) on average. One reference was measured in supercritical CO₂, and one is our slope through two measured rates. No barrier of a metal precursor, or on a nitride, was checked. As a rough test of energies, one molecule's ligand exchanges in r²SCAN+rVV10 released this share of a whole cycle's measured heat, which includes the film's condensation: 72% for Al₂O₃. These checks, and any counts of repeated searches, are from calculations in our DFT code, another code. On our DFT code's structures for 81 cases, VASP's barriers and energies differed from that code's by a mean 0.016 eV in r²SCAN+rVV10 (1.4% of their mean size), by 0.009 eV or less in HSE06-D3(BJ) and RPBE (under 1%), and by 0.031 eV in rev-vdW-DF2 (3%). In the 38 quickest of 64 cases that were repeated whole, r²SCAN+rVV10's values differed by a median 0.013 eV (1%). But three of those searches ended with another path or site, and had values up to fourfold, or 1.5 eV, apart. RPBE has no dispersion term, so can put a state that dispersion binds, as it does a large adsorbed molecule, far too high. The methods' agreement is therefore also counted without it."}], "members": [{"member": "amorphous SiO₂ with 4.1 OH per nm²", "note": "Its own record lists a doubt. In RPBE another of its products lies lower. Its first exchange was kept to paired silanols, and so may be at another site than that exchange's own record has. Its path starts with a bond already parted, so its barrier may be only a later part's. It lies at whichever site of one amorphous patch its own search chose, so a difference from another member can be that of their sites.", "r²SCAN+rVV10": -0.7, "HSE06-D3(BJ)": -0.67, "rev-vdW-DF2": -0.75, "RPBE": -1.11}, {"member": "hydroxylated α-Al₂O₃(0001), with 15.3 bridging OH per nm²", "r²SCAN+rVV10": -1.51, "HSE06-D3(BJ)": -1.44, "rev-vdW-DF2": -1.47, "RPBE": -2.33}], "agreement": {"margin": 0.03, "all methods but RPBE": {"on_each_member's_sign": {"agree": 2, "disagree": 0}, "on_each_pair's_order": {"agree": 1, "disagree": 0}}, "all methods": {"on_each_member's_sign": {"agree": 2, "disagree": 0}, "on_each_pair's_order": {"agree": 1, "disagree": 0}}, "HSE06-D3(BJ) against r²SCAN+rVV10": {"on_each_member's_sign": {"agree": 2, "disagree": 0}, "on_each_pair's_order": {"agree": 1, "disagree": 0}, "mean_difference": 0.05, "mean_absolute_difference_as_percent_of_the_mean_size": 4.5, "mean_absolute_difference_in_changes_between_members_as_percent_of_their_mean_size": 4.9}, "rev-vdW-DF2 against r²SCAN+rVV10": {"on_each_member's_sign": {"agree": 2, "disagree": 0}, "on_each_pair's_order": {"agree": 1, "disagree": 0}, "mean_difference": -0.005, "mean_absolute_difference_as_percent_of_the_mean_size": 4.1, "mean_absolute_difference_in_changes_between_members_as_percent_of_their_mean_size": 11.1}, "RPBE against r²SCAN+rVV10": {"on_each_member's_sign": {"agree": 2, "disagree": 0}, "on_each_pair's_order": {"agree": 1, "disagree": 0}, "mean_difference": -0.615, "mean_absolute_difference_as_percent_of_the_mean_size": 55.7, "mean_absolute_difference_in_changes_between_members_as_percent_of_their_mean_size": 50.6}}}]}